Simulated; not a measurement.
{"formula": "LaSn2Bi", "space_group": "P4/mmm", "property": "plasma frequency and Fermi velocity", "method": {"name": "r²SCAN+rVV10", "program": "The DFT code and BoltzTraP2 26.3.1", "known_error": "In our tests on 28 metals, its plasma frequencies missed the measured ones by 13% in the median and were mostly too high, most of all in the magnets Fe and FeSn, at 1.7 and 2.6 times the measured."}, "notes": ["BoltzTraP2 interpolated the bands from 2835 irreducible k-points. The sums over the Fermi surface are at 300 K, without spin–orbit coupling. The plasma frequency is Drude's, unscreened. All electrons are taken to have one mean free path λ, which isn't calculated. Correlations that make electrons heavier are left out."], "structure": {"cell": {"a": 4.77, "c": 5.016}, "sites": [["La", "1a", 0, 0, 0], ["Sn", "2e", 0, 0.5, 0.5], ["Bi", "1c", 0.5, 0.5, 0]], "relaxed_in": "r²SCAN+rVV10", "starting_structure": "a calculated one from the Alexandria database"}, "values": {"plasma_frequency_eV": 6.71, "rms_fermi_velocity_1e5_m_per_s": 8.99, "resistivity_times_mean_free_path_1e-16_ohm_m2": 10.6, "lowest_plasma_frequency_eV": 6.14, "highest_plasma_frequency_eV": 7.73, "resistivity_times_mean_free_path_along_best_axis_1e-16_ohm_m2": 8.34, "resistivity_times_mean_free_path_along_worst_axis_1e-16_ohm_m2": 12.3}, "ground_state": {"method": "r²SCAN+rVV10", "program": "dft", "energy_above_hull_meV_per_atom": 58, "magnetic_order": "none"}, "notes_on_the_results": {"notes": ["The plasma frequency is 6.14 eV in the ab plane and 7.73 along c, with a root mean square of 6.71. On their own k-mesh, these sums have 0.61 states per eV and atom at the Fermi level.", "The resistivity times λ is 12.3 × 10⁻¹⁶ Ω m² in the ab plane and 8.34 along c, with a harmonic mean of 10.6."]}, "run_times": {"this_property": ["r²SCAN+rVV10 single point with band energies, 2 runs (4 atoms, 360 k-points): 9 s (bands at 75 k-points) and 17 s (bands at 180 k-points) on 4 vCPUs.", "r²SCAN+rVV10 single point with band energies, 7 runs (4 atoms, 360 k-points): from 5 s (bands at 320 k-points) to 17 s (bands at 2,835 k-points) on 16 vCPUs, summing to 56 s.", "BoltzTraP2, band interpolation and Boltzmann transport, 5 runs (4 atoms, 4 bands): from 9 s (180 irreducible k-points) to 60 s (2,835 irreducible k-points) on 4 vCPUs (Intel Xeon), summing to 1.7 min.", "Together these used 24 vCPU-minutes."]}}